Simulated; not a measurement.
{"material": "amorphous Ga₀.₉Zr₀.₁O₁.₅₅ on 4H-SiC", "family": "amorphous insulators on GaN and silicon carbide", "design": {"channel": "4H-SiC", "host": "Ga", "guest": "Zr", "share": 0.1, "nitrogen": 0}, "what": "one periodic stack of amorphous Ga₀.₉Zr₀.₁O₁.₅₅ and 4H-SiC(0001), with two interfaces", "formula": "Ga40Zr4C120H24O80Si120", "method": "Quenched from the melt with the learned potential PET-MAD, and partly relaxed in r²SCAN with the channel's inner planes held. The barriers use this stack's line-up, HSE06 edges for the channel, and dielectric-dependent PBE0 edges for the vibrating glass. The channel is two mirrored halves, whose backs are capped with hydrogen and face each other across a gap.", "check_against_measurements": {"summary": "Barriers for holes were compared with 18 photoemission values from three groups, mostly of simple oxides on GaN. A change of insulator within one group's values was 0.63 eV off, against 1.03 eV for predicting no change, but among the metal oxides alone it was hardly better than predicting no change. Barriers for electrons failed the same check (1.6 eV off, no better than no change), and oxynitrides, the interface's own dipole and the other properties are unchecked.", "properties": {"barrier for holes": {"bar": "missed, with an error in a change of 0.63 eV, where 0.5 was allowed and predicting no change gives 1.03", "least_change_taken_as_resolved": "0.65 eV"}}, "failed": {"barrier for electrons": "an error in a change of 1.63 eV, against a bar of 0.50 and 1.60 for predicting no change"}}, "known_limit": "Against 12 measured cases on GaN and SiC, ten of this method's conduction edges were within about 0.8 eV, as often high as low. MgO's was about 3 eV too low, and that of an oxide of Al and Ti 1.5 eV too high. So a change in the barrier for electrons between insulators was no better than predicting none.", "caveats": ["By our own rule, a cell is partly crystallised if its cations' strongest Bragg peak is over half a perfect crystal's. Glassy ones have 0.15 to 0.4 of it, and some lie between.", "The hybrid's gaps of these glasses can miss those of real films by about 2 eV either way. Silica's is 9.9 eV against a measured 8.9 (Afanas'ev and Stesmans, 2000), and MgO's barriers on GaN are 2.3 eV for holes and 0.1 for electrons, against a measured 1.2 and 2.8 (Supardan and colleagues, 2019)."], "quench_ps": 13.8, "partly_crystallised": false, "strongest_bragg_peak_of_the_cations": 0.376, "barriers_ev": {"electrons": -0.3, "holes": 2.087}, "r2scan_gap_at_one_k_point_ev": 2.478, "largest_force_left_ev_angstrom": 0.125, "structure_from_learned_potential": {"lattice_angstrom": [[9.228, 5.328, 0.0], [-9.228, 5.328, 0.0], [0.0, 0.0, 45.181]], "sites_fractional": [["Si", 0.9964, 0.5033, 0.6063], ["Si", 0.1636, 0.8336, 0.6061], ["Si", 0.9984, 0.0035, 0.6074], ["Si", 0.1651, 0.3325, 0.6071], ["Si", 0.3257, 0.6628, 0.6065], ["Si", 0.328, 0.1661, 0.6067], ["Si", 0.4963, 0.5036, 0.6062], ["Si", 0.6667, 0.836, 0.6059], ["Si", 0.4975, 0.0049, 0.6077], ["Si", 0.6636, 0.3315, 0.6064], ["Si", 0.827, 0.6636, 0.6061], ["Si", 0.8285, 0.1644, 0.6077], ["C", 0.1633, 0.6676, 0.5921], ["C", 0.3309, 0.0007, 0.5928], ["C", 0.164, 0.1672, 0.5924], ["C", 0.3289, 0.4994, 0.5921], ["C", 0.496, 0.8344, 0.5945], ["C", 0.4971, 0.334, 0.5937], ["C", 0.6641, 0.6683, 0.5919], ["C", 0.8324, 0.0021, 0.5925], ["C", 0.6643, 0.1661, 0.5927], ["C", 0.8289, 0.4985, 0.5921], ["C", 0.9961, 0.8336, 0.5937], ["C", 0.9969, 0.3336, 0.5943], ["Si", 0.1661, 0.6667, 0.5506], ["Si", 0.3331, 0.0001, 0.5509], ["Si", 0.1662, 0.1668, 0.5509], ["Si", 0.3324, 0.4997, 0.5507], ["Si", 0.4991, 0.8336, 0.5515], ["Si", 0.4995, 0.3334, 0.5513], ["Si", 0.6663, 0.667, 0.5506], ["Si", 0.8335, 0.0006, 0.5509], ["Si", 0.6663, 0.1664, 0.551], ["Si", 0.8324, 0.4996, 0.5506], ["Si", 0.9992, 0.8335, 0.5513], ["Si", 0.9993, 0.3331, 0.5515], ["C", 0.1667, 0.5, 0.537], ["C", 0.3333, 0.8333, 0.537], ["C", 0.1667, 1.0, 0.537], ["C", 0.3333, 0.3333, 0.537], ["C", 0.5, 0.6667, 0.537], ["C", 0.5, 0.1667, 0.537], ["C", 0.6667, 0.5, 0.537], ["C", 0.8333, 0.8333, 0.537], ["C", 0.6667, 1.0, 0.537], ["C", 0.8333, 0.3333, 0.537], ["C", 0.0, 0.6667, 0.537], ["C", 0.0, 0.1667, 0.537], ["Si", 0.1667, 0.5, 0.4951], ["Si", 0.3333, 0.8333, 0.4951], ["Si", 0.1667, 1.0, 0.4951], ["Si", 0.3333, 0.3333, 0.4951], ["Si", 0.5, 0.6667, 0.4951], ["Si", 0.5, 0.1667, 0.4951], ["Si", 0.6667, 0.5, 0.4951], ["Si", 0.8333, 0.8333, 0.4951], ["Si", 0.6667, 1.0, 0.4951], ["Si", 0.8333, 0.3333, 0.4951], ["Si", 0.0, 0.6667, 0.4951], ["Si", 0.0, 0.1667, 0.4951], ["C", 0.1667, 0.6667, 0.4811], ["C", 0.3333, 0.0, 0.4811], ["C", 0.1667, 0.1667, 0.4811], ["C", 0.3333, 0.5, 0.4811], ["C", 0.5, 0.8333, 0.4811], ["C", 0.5, 0.3333, 0.4811], ["C", 0.6667, 0.6667, 0.4811], ["C", 0.8333, 0.0, 0.4811], ["C", 0.6667, 0.1667, 0.4811], ["C", 0.8333, 0.5, 0.4811], ["C", 0.0, 0.8333, 0.4811], ["C", 0.0, 0.3333, 0.4811], ["Si", 0.1667, 0.6667, 0.4393], ["Si", 0.3333, 0.0, 0.4393], ["Si", 0.1667, 0.1667, 0.4393], ["Si", 0.3333, 0.5, 0.4393], ["Si", 0.5, 0.8333, 0.4393], ["Si", 0.5, 0.3333, 0.4393], ["Si", 0.6667, 0.6667, 0.4393], ["Si", 0.8333, 0.0, 0.4393], ["Si", 0.6667, 0.1667, 0.4393], ["Si", 0.8333, 0.5, 0.4393], ["Si", 0.0, 0.8333, 0.4393], ["Si", 0.0, 0.3333, 0.4393], ["C", 1.0, 0.5, 0.4255], ["C", 0.1667, 0.8333, 0.4255], ["C", 0.0, 0.0, 0.4255], ["C", 0.1667, 0.3333, 0.4255], ["C", 0.3333, 0.6667, 0.4255], ["C", 0.3333, 0.1667, 0.4255], ["C", 0.5, 0.5, 0.4255], ["C", 0.6667, 0.8333, 0.4255], ["C", 0.5, 1.0, 0.4255], ["C", 0.6667, 0.3333, 0.4255], ["C", 0.8333, 0.6667, 0.4255], ["C", 0.8333, 0.1667, 0.4255], ["Si", 1.0, 0.5, 0.3836], ["Si", 0.1667, 0.8333, 0.3836], ["Si", 0.0, 0.0, 0.3836], ["Si", 0.1667, 0.3333, 0.3836], ["Si", 0.3333, 0.6667, 0.3836], ["Si", 0.3333, 0.1667, 0.3836], ["Si", 0.5, 0.5, 0.3836], ["Si", 0.6667, 0.8333, 0.3836], ["Si", 0.5, 1.0, 0.3836], ["Si", 0.6667, 0.3333, 0.3836], ["Si", 0.8333, 0.6667, 0.3836], ["Si", 0.8333, 0.1667, 0.3836], ["C", 0.1667, 0.6667, 0.3697], ["C", 0.3333, 0.0, 0.3697], ["C", 0.1667, 0.1667, 0.3697], ["C", 0.3333, 0.5, 0.3697], ["C", 0.5, 0.8333, 0.3697], ["C", 0.5, 0.3333, 0.3697], ["C", 0.6667, 0.6667, 0.3697], ["C", 0.8333, 0.0, 0.3697], ["C", 0.6667, 0.1667, 0.3697], ["C", 0.8333, 0.5, 0.3697], ["C", 0.0, 0.8333, 0.3697], ["C", 0.0, 0.3333, 0.3697], ["H", 0.1667, 0.6667, 0.346], ["H", 0.3333, 0.0, 0.346], ["H", 0.1667, 0.1667, 0.346], ["H", 0.3333, 0.5, 0.346], ["H", 0.5, 0.8333, 0.346], ["H", 0.5, 0.3333, 0.346], ["H", 0.6667, 0.6667, 0.346], ["H", 0.8333, 0.0, 0.346], ["H", 0.6667, 0.1667, 0.346], ["H", 0.8333, 0.5, 0.346], ["H", 0.0, 0.8333, 0.346], ["H", 0.0, 0.3333, 0.346], ["Si", 0.0027, 0.502, 0.0001], ["Si", 0.1717, 0.8395, 0.0008], ["Si", 0.0037, 0.0058, 0.9994], ["Si", 0.1733, 0.3386, 0.0015], ["Si", 0.3382, 0.6709, 0.0008], ["Si", 0.338, 0.1698, 0.0011], ["Si", 0.5029, 0.505, 0.0006], ["Si", 0.6708, 0.8404, 0.9981], ["Si", 0.504, 0.0031, 0.9997], ["Si", 0.6701, 0.3376, 0.9994], ["Si", 0.8353, 0.6687, 0.9985], ["Si", 0.8393, 0.172, 0.9987], ["C", 0.1694, 0.6699, 0.0138], ["C", 0.3385, 0.0039, 0.0146], ["C", 0.1701, 0.1695, 0.0143], ["C", 0.3375, 0.5047, 0.0149], ["C", 0.5048, 0.8374, 0.0137], ["C", 0.5033, 0.3378, 0.0141], ["C", 0.6703, 0.6727, 0.013], ["C", 0.8363, 0.004, 0.013], ["C", 0.6714, 0.1704, 0.0129], ["C", 0.8371, 0.5036, 0.0138], ["C", 0.0018, 0.837, 0.0128], ["C", 0.0037, 0.3364, 0.0138], ["Si", 0.1668, 0.667, 0.0557], ["Si", 0.3344, 0.0006, 0.056], ["Si", 0.167, 0.1668, 0.0559], ["Si", 0.3342, 0.5008, 0.0562], ["Si", 0.5013, 0.8341, 0.0555], ["Si", 0.5007, 0.3342, 0.0557], ["Si", 0.6675, 0.6681, 0.0552], ["Si", 0.8335, 0.0004, 0.0552], ["Si", 0.6677, 0.1674, 0.0551], ["Si", 0.8339, 0.5007, 0.0554], ["Si", 0.9998, 0.8337, 0.0552], ["Si", 0.0, 0.3336, 0.0557], ["C", 0.1667, 0.5, 0.0695], ["C", 0.3333, 0.8333, 0.0695], ["C", 0.1667, 1.0, 0.0695], ["C", 0.3333, 0.3333, 0.0695], ["C", 0.5, 0.6667, 0.0695], ["C", 0.5, 0.1667, 0.0695], ["C", 0.6667, 0.5, 0.0695], ["C", 0.8333, 0.8333, 0.0695], ["C", 0.6667, 1.0, 0.0695], ["C", 0.8333, 0.3333, 0.0695], ["C", 0.0, 0.6667, 0.0695], ["C", 0.0, 0.1667, 0.0695], ["Si", 0.1667, 0.5, 0.1115], ["Si", 0.3333, 0.8333, 0.1115], ["Si", 0.1667, 1.0, 0.1115], ["Si", 0.3333, 0.3333, 0.1115], ["Si", 0.5, 0.6667, 0.1115], ["Si", 0.5, 0.1667, 0.1115], ["Si", 0.6667, 0.5, 0.1115], ["Si", 0.8333, 0.8333, 0.1115], ["Si", 0.6667, 1.0, 0.1115], ["Si", 0.8333, 0.3333, 0.1115], ["Si", 0.0, 0.6667, 0.1115], ["Si", 0.0, 0.1667, 0.1115], ["C", 0.1667, 0.6667, 0.1254], ["C", 0.3333, 0.0, 0.1254], ["C", 0.1667, 0.1667, 0.1254], ["C", 0.3333, 0.5, 0.1254], ["C", 0.5, 0.8333, 0.1254], ["C", 0.5, 0.3333, 0.1254], ["C", 0.6667, 0.6667, 0.1254], ["C", 0.8333, 0.0, 0.1254], ["C", 0.6667, 0.1667, 0.1254], ["C", 0.8333, 0.5, 0.1254], ["C", 0.0, 0.8333, 0.1254], ["C", 0.0, 0.3333, 0.1254], ["Si", 0.1667, 0.6667, 0.1672], ["Si", 0.3333, 0.0, 0.1672], ["Si", 0.1667, 0.1667, 0.1672], ["Si", 0.3333, 0.5, 0.1672], ["Si", 0.5, 0.8333, 0.1672], ["Si", 0.5, 0.3333, 0.1672], ["Si", 0.6667, 0.6667, 0.1672], ["Si", 0.8333, 0.0, 0.1672], ["Si", 0.6667, 0.1667, 0.1672], ["Si", 0.8333, 0.5, 0.1672], ["Si", 0.0, 0.8333, 0.1672], ["Si", 0.0, 0.3333, 0.1672], ["C", 1.0, 0.5, 0.181], ["C", 0.1667, 0.8333, 0.181], ["C", 0.0, 0.0, 0.181], ["C", 0.1667, 0.3333, 0.181], ["C", 0.3333, 0.6667, 0.181], ["C", 0.3333, 0.1667, 0.181], ["C", 0.5, 0.5, 0.181], ["C", 0.6667, 0.8333, 0.181], ["C", 0.5, 1.0, 0.181], ["C", 0.6667, 0.3333, 0.181], ["C", 0.8333, 0.6667, 0.181], ["C", 0.8333, 0.1667, 0.181], ["Si", 1.0, 0.5, 0.2229], ["Si", 0.1667, 0.8333, 0.2229], ["Si", 0.0, 0.0, 0.2229], ["Si", 0.1667, 0.3333, 0.2229], ["Si", 0.3333, 0.6667, 0.2229], ["Si", 0.3333, 0.1667, 0.2229], ["Si", 0.5, 0.5, 0.2229], ["Si", 0.6667, 0.8333, 0.2229], ["Si", 0.5, 1.0, 0.2229], ["Si", 0.6667, 0.3333, 0.2229], ["Si", 0.8333, 0.6667, 0.2229], ["Si", 0.8333, 0.1667, 0.2229], ["C", 0.1667, 0.6667, 0.2369], ["C", 0.3333, 0.0, 0.2369], ["C", 0.1667, 0.1667, 0.2369], ["C", 0.3333, 0.5, 0.2369], ["C", 0.5, 0.8333, 0.2369], ["C", 0.5, 0.3333, 0.2369], ["C", 0.6667, 0.6667, 0.2369], ["C", 0.8333, 0.0, 0.2369], ["C", 0.6667, 0.1667, 0.2369], ["C", 0.8333, 0.5, 0.2369], ["C", 0.0, 0.8333, 0.2369], ["C", 0.0, 0.3333, 0.2369], ["H", 0.1667, 0.6667, 0.2606], ["H", 0.3333, 0.0, 0.2606], ["H", 0.1667, 0.1667, 0.2606], ["H", 0.3333, 0.5, 0.2606], ["H", 0.5, 0.8333, 0.2606], ["H", 0.5, 0.3333, 0.2606], ["H", 0.6667, 0.6667, 0.2606], ["H", 0.8333, 0.0, 0.2606], ["H", 0.6667, 0.1667, 0.2606], ["H", 0.8333, 0.5, 0.2606], ["H", 0.0, 0.8333, 0.2606], ["H", 0.0, 0.3333, 0.2606], ["Ga", 0.3523, 0.5146, 0.9394], ["Ga", 0.8131, 0.2815, 0.7757], ["O", 0.8305, 0.1577, 0.7448], ["O", 0.6691, 0.5396, 0.6914], ["O", 0.8712, 0.3231, 0.9043], ["O", 0.2808, 0.0229, 0.7569], ["O", 0.7706, 0.7809, 0.8513], ["Zr", 0.3202, 0.3553, 0.7713], ["O", 0.4985, 0.9966, 0.9635], ["O", 0.3046, 0.5185, 0.7566], ["Ga", 0.8543, 0.0149, 0.9365], ["Ga", 0.6688, 0.5009, 0.9451], ["O", 0.9461, 0.4588, 0.7534], ["O", 0.9524, 0.5477, 0.8449], ["O", 0.031, 0.2002, 0.9208], ["O", 0.9101, 0.2685, 0.8088], ["O", 0.9291, 0.9245, 0.7448], ["O", 0.3452, 0.6692, 0.9646], ["O", 0.6734, 0.3255, 0.6431], ["Ga", 0.0849, 0.9765, 0.886], ["O", 0.9729, 0.6318, 0.6928], ["Ga", 0.3671, 0.4089, 0.8363], ["O", 0.3498, 0.8518, 0.92], ["O", 0.0102, 0.7758, 0.7913], ["O", 0.6108, 0.1458, 0.769], ["O", 0.9265, 0.1332, 0.8569], ["Ga", 0.0914, 0.7115, 0.8622], ["O", 0.5287, 0.1289, 0.7065], ["O", 0.2062, 0.1745, 0.8693], ["Ga", 0.5918, 0.3943, 0.8116], ["Ga", 0.0169, 0.1777, 0.8181], ["O", 0.8047, 0.6418, 0.6423], ["O", 0.9924, 0.5254, 0.6422], ["O", 0.8098, 0.1445, 0.6442], ["O", 0.1788, 0.5144, 0.9197], ["O", 0.5999, 0.8831, 0.85], ["Ga", 0.4279, 0.0813, 0.7868], ["O", 0.2091, 0.32, 0.8124], ["O", 0.8568, 0.1794, 0.962], ["O", 0.4313, 0.5794, 0.8549], ["Ga", 0.6811, 0.17, 0.8997], ["O", 0.8235, 0.6385, 0.7447], ["O", 0.4979, 0.03, 0.6445], ["O", 0.1711, 0.8341, 0.6427], ["O", 0.8019, 0.8216, 0.6888], ["Ga", 0.1555, 0.673, 0.6673], ["O", 0.4933, 0.5237, 0.6418], ["O", 0.6892, 0.9977, 0.9104], ["Ga", 0.6503, 0.6718, 0.6635], ["O", 0.498, 0.3489, 0.8496], ["O", 0.3203, 0.3685, 0.6917], ["O", 0.4499, 0.3379, 0.738], ["Ga", 0.8154, 0.4886, 0.6644], ["O", 0.0527, 0.7056, 0.9021], ["O", 0.8128, 0.3438, 0.6906], ["Zr", 0.4426, 0.2849, 0.8923], ["O", 0.1894, 0.3455, 0.9653], ["Ga", 0.1823, 0.1855, 0.6716], ["Ga", 0.6711, 0.1673, 0.6702], ["Ga", 0.5953, 0.7167, 0.8269], ["O", 0.6677, 0.346, 0.9638], ["O", 0.4779, 0.6541, 0.6885], ["Ga", 0.3788, 0.1498, 0.7236], ["O", 0.2762, 0.732, 0.8592], ["O", 0.5796, 0.6594, 0.7431], ["O", 0.0088, 0.025, 0.9629], ["Ga", 0.4295, 0.8539, 0.8328], ["O", 0.3202, 0.3473, 0.9172], ["O", 0.457, 0.6704, 0.9124], ["Ga", 0.97, 0.1121, 0.7325], ["Zr", 0.9001, 0.3501, 0.8536], ["O", 0.176, 0.3306, 0.6435], ["O", 0.6922, 0.2232, 0.8605], ["O", 0.3174, 0.8343, 0.6867], ["O", 0.331, 0.1596, 0.9648], ["O", 0.135, 0.1836, 0.756], ["Ga", 0.0923, 0.9778, 0.7704], ["Ga", 0.4488, 0.705, 0.7626], ["O", 0.2404, 0.0658, 0.6942], ["Ga", 0.306, 0.5975, 0.8808], ["Ga", 0.91, 0.592, 0.7748], ["Ga", 0.3602, 0.0191, 0.9388], ["O", 0.5061, 0.1503, 0.9114], ["O", 0.2977, 0.6425, 0.6426], ["Ga", 0.5156, 0.8448, 0.9339], ["O", 0.7655, 0.4297, 0.7958], ["O", 0.5042, 0.51, 0.9639], ["Ga", 0.4807, 0.826, 0.6969], ["O", 0.6811, 0.8409, 0.6422], ["O", 0.0012, 0.1371, 0.6928], ["Ga", 0.9192, 0.8311, 0.8231], ["O", 0.7503, 0.7796, 0.7979], ["O", 0.677, 0.864, 0.961], ["O", 0.377, 0.9761, 0.8193], ["O", 0.3124, 0.1502, 0.6429], ["Ga", 0.0941, 0.2478, 0.8821], ["O", 0.4283, 0.2504, 0.7939], ["O", 0.4936, 0.8643, 0.7381], ["Ga", 0.1864, 0.1818, 0.9418], ["Ga", 0.76, 0.761, 0.7591], ["Ga", 0.7677, 0.9345, 0.8722], ["Ga", 0.8413, 0.999, 0.6685], ["Ga", 0.2966, 0.4988, 0.669], ["O", 0.6129, 0.4531, 0.9079], ["Ga", 0.8535, 0.7004, 0.7061], ["O", 0.6688, 0.0019, 0.6917], ["O", 0.4672, 0.7543, 0.8019], ["O", 0.0111, 0.4998, 0.9633], ["Ga", 0.4975, 0.4984, 0.7132], ["Zr", 0.1548, 0.6876, 0.9345], ["O", 0.8238, 0.6583, 0.9626], ["Ga", 0.9784, 0.4631, 0.7124], ["O", 0.0645, 0.8655, 0.8533], ["O", 0.9017, 0.9381, 0.9016], ["O", 0.0238, 0.0186, 0.806], ["O", 0.182, 0.8462, 0.9648], ["Ga", 0.6298, 0.0655, 0.7328], ["O", 0.1288, 0.4182, 0.8658], ["O", 0.1508, 0.5252, 0.6923], ["O", 0.5098, 0.5142, 0.805], ["Ga", 0.3207, 0.9933, 0.6658], ["O", 0.0018, 0.0212, 0.6435], ["O", 0.22, 0.0498, 0.9167], ["Ga", 0.9918, 0.3473, 0.9363]]}, "structure_after_r2scan": {"lattice_angstrom": [[9.228, 5.328, 0.0], [-9.228, 5.328, 0.0], [0.0, 0.0, 45.181]], "sites_fractional": [["Si", 0.9969, 0.5013, 0.6061], ["Si", 0.1641, 0.8314, 0.6061], ["Si", 0.999, 0.0015, 0.6072], ["Si", 0.1658, 0.3305, 0.607], ["Si", 0.3264, 0.6609, 0.6063], ["Si", 0.3282, 0.1639, 0.6067], ["Si", 0.4967, 0.5017, 0.6061], ["Si", 0.6676, 0.8337, 0.606], ["Si", 0.4981, 0.0028, 0.6076], ["Si", 0.6641, 0.3293, 0.6065], ["Si", 0.8273, 0.6611, 0.606], ["Si", 0.8289, 0.162, 0.6077], ["C", 0.1639, 0.6659, 0.592], ["C", 0.3312, 0.9988, 0.5928], ["C", 0.1645, 0.1654, 0.5923], ["C", 0.3294, 0.4976, 0.5921], ["C", 0.4969, 0.8326, 0.5947], ["C", 0.4975, 0.3322, 0.5939], ["C", 0.6646, 0.6663, 0.5919], ["C", 0.8326, 0.0, 0.5925], ["C", 0.6647, 0.1643, 0.5928], ["C", 0.8293, 0.4965, 0.5921], ["C", 0.9965, 0.8315, 0.5938], ["C", 0.9974, 0.3317, 0.5945], ["Si", 0.1662, 0.6665, 0.5506], ["Si", 0.3332, 0.9998, 0.551], ["Si", 0.1663, 0.1665, 0.5509], ["Si", 0.3324, 0.4993, 0.5507], ["Si", 0.4993, 0.8333, 0.5515], ["Si", 0.4995, 0.3331, 0.5513], ["Si", 0.6664, 0.6667, 0.5506], ["Si", 0.8335, 0.0002, 0.5509], ["Si", 0.6664, 0.166, 0.551], ["Si", 0.8324, 0.4992, 0.5506], ["Si", 0.9992, 0.8331, 0.5513], ["Si", 0.9994, 0.3327, 0.5516], ["C", 0.1667, 0.5, 0.537], ["C", 0.3333, 0.8333, 0.537], ["C", 0.1667, 1.0, 0.537], ["C", 0.3333, 0.3333, 0.537], ["C", 0.5, 0.6667, 0.537], ["C", 0.5, 0.1667, 0.537], ["C", 0.6667, 0.5, 0.537], ["C", 0.8333, 0.8333, 0.537], ["C", 0.6667, 1.0, 0.537], ["C", 0.8333, 0.3333, 0.537], ["C", 0.0, 0.6667, 0.537], ["C", 0.0, 0.1667, 0.537], ["Si", 0.1667, 0.5, 0.4951], ["Si", 0.3333, 0.8333, 0.4951], ["Si", 0.1667, 1.0, 0.4951], ["Si", 0.3333, 0.3333, 0.4951], ["Si", 0.5, 0.6667, 0.4951], ["Si", 0.5, 0.1667, 0.4951], ["Si", 0.6667, 0.5, 0.4951], ["Si", 0.8333, 0.8333, 0.4951], ["Si", 0.6667, 1.0, 0.4951], ["Si", 0.8333, 0.3333, 0.4951], ["Si", 0.0, 0.6667, 0.4951], ["Si", 0.0, 0.1667, 0.4951], ["C", 0.1667, 0.6667, 0.4811], ["C", 0.3333, 0.0, 0.4811], ["C", 0.1667, 0.1667, 0.4811], ["C", 0.3333, 0.5, 0.4811], ["C", 0.5, 0.8333, 0.4811], ["C", 0.5, 0.3333, 0.4811], ["C", 0.6667, 0.6667, 0.4811], ["C", 0.8333, 0.0, 0.4811], ["C", 0.6667, 0.1667, 0.4811], ["C", 0.8333, 0.5, 0.4811], ["C", 0.0, 0.8333, 0.4811], ["C", 0.0, 0.3333, 0.4811], ["Si", 0.1667, 0.6667, 0.4393], ["Si", 0.3333, 0.0, 0.4393], ["Si", 0.1667, 0.1667, 0.4393], ["Si", 0.3333, 0.5, 0.4393], ["Si", 0.5, 0.8333, 0.4393], ["Si", 0.5, 0.3333, 0.4393], ["Si", 0.6667, 0.6667, 0.4393], ["Si", 0.8333, 0.0, 0.4393], ["Si", 0.6667, 0.1667, 0.4393], ["Si", 0.8333, 0.5, 0.4393], ["Si", 0.0, 0.8333, 0.4393], ["Si", 0.0, 0.3333, 0.4393], ["C", 1.0, 0.5, 0.4255], ["C", 0.1667, 0.8333, 0.4255], ["C", 0.0, 0.0, 0.4255], ["C", 0.1667, 0.3333, 0.4255], ["C", 0.3333, 0.6667, 0.4255], ["C", 0.3333, 0.1667, 0.4255], ["C", 0.5, 0.5, 0.4255], ["C", 0.6667, 0.8333, 0.4255], ["C", 0.5, 1.0, 0.4255], ["C", 0.6667, 0.3333, 0.4255], ["C", 0.8333, 0.6667, 0.4255], ["C", 0.8333, 0.1667, 0.4255], ["Si", 1.0, 0.5, 0.3836], ["Si", 0.1667, 0.8333, 0.3836], ["Si", 0.0, 0.0, 0.3836], ["Si", 0.1667, 0.3333, 0.3836], ["Si", 0.3333, 0.6667, 0.3836], ["Si", 0.3333, 0.1667, 0.3836], ["Si", 0.5, 0.5, 0.3836], ["Si", 0.6667, 0.8333, 0.3836], ["Si", 0.5, 1.0, 0.3836], ["Si", 0.6667, 0.3333, 0.3836], ["Si", 0.8333, 0.6667, 0.3836], ["Si", 0.8333, 0.1667, 0.3836], ["C", 0.1667, 0.6667, 0.3697], ["C", 0.3333, 0.0, 0.3697], ["C", 0.1667, 0.1667, 0.3697], ["C", 0.3333, 0.5, 0.3697], ["C", 0.5, 0.8333, 0.3697], ["C", 0.5, 0.3333, 0.3697], ["C", 0.6667, 0.6667, 0.3697], ["C", 0.8333, 0.0, 0.3697], ["C", 0.6667, 0.1667, 0.3697], ["C", 0.8333, 0.5, 0.3697], ["C", 0.0, 0.8333, 0.3697], ["C", 0.0, 0.3333, 0.3697], ["H", 0.1667, 0.6667, 0.346], ["H", 0.3333, 0.0, 0.346], ["H", 0.1667, 0.1667, 0.346], ["H", 0.3333, 0.5, 0.346], ["H", 0.5, 0.8333, 0.346], ["H", 0.5, 0.3333, 0.346], ["H", 0.6667, 0.6667, 0.346], ["H", 0.8333, 0.0, 0.346], ["H", 0.6667, 0.1667, 0.346], ["H", 0.8333, 0.5, 0.346], ["H", 0.0, 0.8333, 0.346], ["H", 0.0, 0.3333, 0.346], ["Si", 0.0019, 0.4992, 1.0], ["Si", 0.1699, 0.8349, 0.0009], ["Si", 0.0029, 0.0025, 0.9998], ["Si", 0.1713, 0.3356, 0.0011], ["Si", 0.3368, 0.6682, 0.0008], ["Si", 0.3362, 0.1655, 0.0007], ["Si", 0.5024, 0.5025, 0.001], ["Si", 0.6692, 0.8368, 0.9987], ["Si", 0.5023, 0.0006, 0.9993], ["Si", 0.6691, 0.3357, 0.9992], ["Si", 0.8357, 0.6677, 0.9991], ["Si", 0.8388, 0.1688, 0.9986], ["C", 0.1684, 0.6667, 0.0139], ["C", 0.337, 0.0007, 0.0143], ["C", 0.1696, 0.1676, 0.0139], ["C", 0.3361, 0.5019, 0.0145], ["C", 0.5032, 0.8351, 0.0135], ["C", 0.5015, 0.3343, 0.0138], ["C", 0.6697, 0.6702, 0.0134], ["C", 0.8355, 0.0012, 0.0131], ["C", 0.6705, 0.168, 0.0123], ["C", 0.8366, 0.5015, 0.0136], ["C", 0.002, 0.8351, 0.0131], ["C", 0.0027, 0.3337, 0.0137], ["Si", 0.1666, 0.6664, 0.0557], ["Si", 0.3342, 0.0001, 0.0558], ["Si", 0.1671, 0.1666, 0.0558], ["Si", 0.3338, 0.5003, 0.0561], ["Si", 0.5008, 0.8337, 0.0555], ["Si", 0.5002, 0.3334, 0.0556], ["Si", 0.6673, 0.6677, 0.0554], ["Si", 0.8333, 1.0, 0.0553], ["Si", 0.6675, 0.1669, 0.0549], ["Si", 0.8339, 0.5002, 0.0554], ["Si", 0.9999, 0.8334, 0.0554], ["Si", 0.9999, 0.3331, 0.0556], ["C", 0.1667, 0.5, 0.0695], ["C", 0.3333, 0.8333, 0.0695], ["C", 0.1667, 1.0, 0.0695], ["C", 0.3333, 0.3333, 0.0695], ["C", 0.5, 0.6667, 0.0695], ["C", 0.5, 0.1667, 0.0695], ["C", 0.6667, 0.5, 0.0695], ["C", 0.8333, 0.8333, 0.0695], ["C", 0.6667, 1.0, 0.0695], ["C", 0.8333, 0.3333, 0.0695], ["C", 0.0, 0.6667, 0.0695], ["C", 0.0, 0.1667, 0.0695], ["Si", 0.1667, 0.5, 0.1115], ["Si", 0.3333, 0.8333, 0.1115], ["Si", 0.1667, 1.0, 0.1115], ["Si", 0.3333, 0.3333, 0.1115], ["Si", 0.5, 0.6667, 0.1115], ["Si", 0.5, 0.1667, 0.1115], ["Si", 0.6667, 0.5, 0.1115], ["Si", 0.8333, 0.8333, 0.1115], ["Si", 0.6667, 1.0, 0.1115], ["Si", 0.8333, 0.3333, 0.1115], ["Si", 0.0, 0.6667, 0.1115], ["Si", 0.0, 0.1667, 0.1115], ["C", 0.1667, 0.6667, 0.1254], ["C", 0.3333, 0.0, 0.1254], ["C", 0.1667, 0.1667, 0.1254], ["C", 0.3333, 0.5, 0.1254], ["C", 0.5, 0.8333, 0.1254], ["C", 0.5, 0.3333, 0.1254], ["C", 0.6667, 0.6667, 0.1254], ["C", 0.8333, 0.0, 0.1254], ["C", 0.6667, 0.1667, 0.1254], ["C", 0.8333, 0.5, 0.1254], ["C", 0.0, 0.8333, 0.1254], ["C", 0.0, 0.3333, 0.1254], ["Si", 0.1667, 0.6667, 0.1672], ["Si", 0.3333, 0.0, 0.1672], ["Si", 0.1667, 0.1667, 0.1672], ["Si", 0.3333, 0.5, 0.1672], ["Si", 0.5, 0.8333, 0.1672], ["Si", 0.5, 0.3333, 0.1672], ["Si", 0.6667, 0.6667, 0.1672], ["Si", 0.8333, 0.0, 0.1672], ["Si", 0.6667, 0.1667, 0.1672], ["Si", 0.8333, 0.5, 0.1672], ["Si", 0.0, 0.8333, 0.1672], ["Si", 0.0, 0.3333, 0.1672], ["C", 1.0, 0.5, 0.181], ["C", 0.1667, 0.8333, 0.181], ["C", 0.0, 0.0, 0.181], ["C", 0.1667, 0.3333, 0.181], ["C", 0.3333, 0.6667, 0.181], ["C", 0.3333, 0.1667, 0.181], ["C", 0.5, 0.5, 0.181], ["C", 0.6667, 0.8333, 0.181], ["C", 0.5, 1.0, 0.181], ["C", 0.6667, 0.3333, 0.181], ["C", 0.8333, 0.6667, 0.181], ["C", 0.8333, 0.1667, 0.181], ["Si", 1.0, 0.5, 0.2229], ["Si", 0.1667, 0.8333, 0.2229], ["Si", 0.0, 0.0, 0.2229], ["Si", 0.1667, 0.3333, 0.2229], ["Si", 0.3333, 0.6667, 0.2229], ["Si", 0.3333, 0.1667, 0.2229], ["Si", 0.5, 0.5, 0.2229], ["Si", 0.6667, 0.8333, 0.2229], ["Si", 0.5, 1.0, 0.2229], ["Si", 0.6667, 0.3333, 0.2229], ["Si", 0.8333, 0.6667, 0.2229], ["Si", 0.8333, 0.1667, 0.2229], ["C", 0.1667, 0.6667, 0.2369], ["C", 0.3333, 0.0, 0.2369], ["C", 0.1667, 0.1667, 0.2369], ["C", 0.3333, 0.5, 0.2369], ["C", 0.5, 0.8333, 0.2369], ["C", 0.5, 0.3333, 0.2369], ["C", 0.6667, 0.6667, 0.2369], ["C", 0.8333, 0.0, 0.2369], ["C", 0.6667, 0.1667, 0.2369], ["C", 0.8333, 0.5, 0.2369], ["C", 0.0, 0.8333, 0.2369], ["C", 0.0, 0.3333, 0.2369], ["H", 0.1667, 0.6667, 0.2606], ["H", 0.3333, 0.0, 0.2606], ["H", 0.1667, 0.1667, 0.2606], ["H", 0.3333, 0.5, 0.2606], ["H", 0.5, 0.8333, 0.2606], ["H", 0.5, 0.3333, 0.2606], ["H", 0.6667, 0.6667, 0.2606], ["H", 0.8333, 0.0, 0.2606], ["H", 0.6667, 0.1667, 0.2606], ["H", 0.8333, 0.5, 0.2606], ["H", 0.0, 0.8333, 0.2606], ["H", 0.0, 0.3333, 0.2606], ["Ga", 0.3516, 0.5047, 0.9397], ["Ga", 0.818, 0.2712, 0.776], ["O", 0.8348, 0.1464, 0.7453], ["O", 0.6713, 0.5336, 0.6914], ["O", 0.8735, 0.3137, 0.9052], ["O", 0.2842, 0.0102, 0.7571], ["O", 0.7733, 0.7661, 0.8522], ["Zr", 0.3239, 0.3464, 0.7718], ["O", 0.4942, 0.9922, 0.9629], ["O", 0.3073, 0.5082, 0.7566], ["Ga", 0.8486, 0.0028, 0.9381], ["Ga", 0.6726, 0.5054, 0.9461], ["O", 0.9527, 0.4483, 0.7529], ["O", 0.9571, 0.535, 0.8466], ["O", 0.0334, 0.1843, 0.9189], ["O", 0.9099, 0.2527, 0.8097], ["O", 0.929, 0.9113, 0.7456], ["O", 0.3412, 0.6648, 0.9642], ["O", 0.6749, 0.3218, 0.6432], ["Ga", 0.0374, 0.8822, 0.8964], ["O", 0.9752, 0.6254, 0.6927], ["Ga", 0.3658, 0.3802, 0.8373], ["O", 0.3494, 0.8467, 0.9194], ["O", 0.0185, 0.7641, 0.7917], ["O", 0.615, 0.135, 0.7695], ["O", 0.94, 0.112, 0.8574], ["Ga", 0.0991, 0.7033, 0.8612], ["O", 0.5336, 0.1215, 0.7074], ["O", 0.2688, 0.2325, 0.8659], ["Ga", 0.6003, 0.3879, 0.8104], ["Ga", 0.0196, 0.1638, 0.8175], ["O", 0.8036, 0.6363, 0.6422], ["O", 0.9929, 0.5232, 0.6421], ["O", 0.8103, 0.1397, 0.6442], ["O", 0.1778, 0.5066, 0.9194], ["O", 0.6014, 0.8652, 0.8511], ["Ga", 0.4311, 0.0689, 0.787], ["O", 0.208, 0.3086, 0.8113], ["O", 0.8598, 0.1729, 0.9618], ["O", 0.4323, 0.5595, 0.8545], ["Ga", 0.6829, 0.1609, 0.9006], ["O", 0.8298, 0.6284, 0.7445], ["O", 0.4987, 0.0272, 0.6446], ["O", 0.1727, 0.8303, 0.6428], ["O", 0.8063, 0.8163, 0.6888], ["Ga", 0.1574, 0.668, 0.6671], ["O", 0.4936, 0.5221, 0.6417], ["O", 0.6871, 0.9888, 0.9112], ["Ga", 0.6527, 0.6674, 0.6636], ["O", 0.5379, 0.3618, 0.8492], ["O", 0.3231, 0.3634, 0.6914], ["O", 0.4501, 0.3266, 0.7379], ["Ga", 0.8168, 0.4835, 0.6642], ["O", 0.0524, 0.7126, 0.9029], ["O", 0.8148, 0.3374, 0.6904], ["Zr", 0.4709, 0.3052, 0.8913], ["O", 0.1824, 0.34, 0.9644], ["Ga", 0.1849, 0.1808, 0.6714], ["Ga", 0.6732, 0.1612, 0.6702], ["Ga", 0.5948, 0.6935, 0.8277], ["O", 0.6667, 0.3461, 0.9636], ["O", 0.4811, 0.6494, 0.6886], ["Ga", 0.3808, 0.1383, 0.7241], ["O", 0.2799, 0.7185, 0.8593], ["O", 0.5828, 0.6466, 0.7432], ["O", 0.0068, 0.0177, 0.9632], ["Ga", 0.4365, 0.84, 0.8326], ["O", 0.3296, 0.3386, 0.9189], ["O", 0.4545, 0.6606, 0.9125], ["Ga", 0.974, 0.0998, 0.733], ["Zr", 0.9078, 0.337, 0.8546], ["O", 0.1791, 0.3278, 0.6434], ["O", 0.7004, 0.2036, 0.861], ["O", 0.3196, 0.8292, 0.6868], ["O", 0.3258, 0.1486, 0.9642], ["O", 0.1393, 0.1686, 0.7561], ["Ga", 0.0958, 0.9652, 0.7707], ["Ga", 0.4527, 0.6936, 0.7625], ["O", 0.2443, 0.0606, 0.6943], ["Ga", 0.3086, 0.5809, 0.88], ["Ga", 0.9182, 0.5824, 0.7743], ["Ga", 0.3597, 0.017, 0.9372], ["O", 0.5088, 0.1527, 0.9109], ["O", 0.2985, 0.6391, 0.6425], ["Ga", 0.514, 0.8371, 0.9339], ["O", 0.7731, 0.4204, 0.7948], ["O", 0.5056, 0.51, 0.9642], ["Ga", 0.4824, 0.8202, 0.6969], ["O", 0.6846, 0.8368, 0.6423], ["O", 0.0043, 0.1292, 0.6933], ["Ga", 0.9235, 0.8174, 0.8241], ["O", 0.7525, 0.7479, 0.7991], ["O", 0.673, 0.8572, 0.9615], ["O", 0.3744, 0.9523, 0.818], ["O", 0.3117, 0.1456, 0.6429], ["Ga", 0.1101, 0.2316, 0.881], ["O", 0.4319, 0.237, 0.7949], ["O", 0.4981, 0.8543, 0.7383], ["Ga", 0.1843, 0.1694, 0.9408], ["Ga", 0.7619, 0.7453, 0.7599], ["Ga", 0.7692, 0.918, 0.8728], ["Ga", 0.8443, 0.9937, 0.6684], ["Ga", 0.302, 0.4957, 0.6684], ["O", 0.6346, 0.4752, 0.9079], ["Ga", 0.8559, 0.694, 0.7062], ["O", 0.6715, 0.9948, 0.6916], ["O", 0.4776, 0.7438, 0.8018], ["O", 0.0133, 0.4955, 0.9632], ["Ga", 0.4986, 0.4869, 0.713], ["Zr", 0.1597, 0.6796, 0.9354], ["O", 0.8281, 0.6624, 0.9631], ["Ga", 0.9816, 0.4551, 0.7118], ["O", 0.0614, 0.8537, 0.8557], ["O", 0.8779, 0.9022, 0.9055], ["O", 0.0234, 0.0022, 0.806], ["O", 0.177, 0.8326, 0.9647], ["Ga", 0.6348, 0.0562, 0.7331], ["O", 0.128, 0.4026, 0.8667], ["O", 0.1542, 0.5199, 0.6919], ["O", 0.5043, 0.4961, 0.8041], ["Ga", 0.3217, 0.988, 0.6655], ["O", 0.0034, 0.019, 0.6434], ["O", 0.1999, 0.0271, 0.9159], ["Ga", 0.9988, 0.3366, 0.9363]]}, "definitions": "The barrier for holes is the channel's valence edge less the insulator's, and that for electrons is the insulator's conduction edge less the channel's. By our own rule, the glass's valence edge passes over one filled level for every 20 anions, which in oxides usually puts it 0.2 to 0.7 eV under the highest, and with nitrogen can put it further. Its conduction edge passes over up to as many empty levels that are spread over fewer than ten atoms.", "run_times": ["r²SCAN and HSE06 on the channel's crystal (8 atoms): 8 s on 16 vCPUs (Intel Xeon).", "melt, quench and vibrations of the glass with PET-MAD, 6 runs (120 atoms): 2,066 to 2,532 s each on 4 vCPUs (AMD EPYC).", "r²SCAN relaxation of the glass in the DFT code, 6 runs (120 atoms): 149 to 357 s each on 16 vCPUs (AMD EPYC, Intel Xeon).", "levels of the glass in the DFT code, once with HSE06 and twice with dielectric-dependent PBE0, 6 runs (120 atoms): 392 to 522 s each on 16 vCPUs (AMD EPYC).", "melt and quench of the insulator on the channel with PET-MAD, 10 runs (292 atoms): 1,098 to 2,072 s each on 16 vCPUs (AMD EPYC).", "r²SCAN relaxation of the stack in the DFT code, 10 runs (388 atoms): 188 to 617 s each on 16 vCPUs (AMD EPYC, Intel Xeon)."]}